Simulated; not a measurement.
{"formula": "Ca2Pt3O8", "space_group": "C2/m", "property": "elastic stiffness", "method": {"name": "r²SCAN, from the stresses under strains of about 1% with the atoms relaxed, at 0 K", "program": "dft", "known_error": "In our tests of r²SCAN on semiconductors and insulators without moments, the bulk modulus was typically 6% from the measured one (167 crystals), and the shear modulus 4%, mostly too high (57)."}, "notes": ["The constants are the independent ones, in Voigt's notation, with x along a and y in the plane of a and b.", "The first three moduli are a polycrystal's, as Hill's means of Reuss's and Voigt's bounds, and they give the sound speeds and the Debye temperature. The hydrostatic bulk modulus is a single crystal's, in the limit of zero pressure. The minimum conductivity is Cahill's estimate of what vibrations alone would carry in the same solid fully disordered, at high temperature, and isn't the crystal's.", "An elastically stable crystal can still have unstable vibrations.", "The values leave out spin–orbit coupling.", "The remaining notes are on the crystal's structure and ground state.", "In our tests on compounds of Rh, Ir, Pd, Pt or Au with oxygen or a halogen, the gap in r²SCAN was typically 30 to 50% narrower than HSE06's, which may itself be too wide."], "values": {"bulk_modulus_GPa": 131, "shear_modulus_GPa": 44.4, "young_modulus_GPa": 120, "poisson_ratio": 0.35, "elastically_stable": true, "elastic_constants_GPa": {"C11": 174, "C12": 85.6, "C13": 97.3, "C22": 242, "C23": 108, "C33": 207, "C44": 51.6, "C55": 44.7, "C66": 26.7, "C15": -5.6, "C25": -11.0, "C35": -19.2, "C46": -4.8}, "density_g_per_cm3": 7.74, "hydrostatic_bulk_modulus_GPa": 128, "bulk_modulus_bounds_GPa": [128, 134], "shear_modulus_bounds_GPa": [42.0, 46.8], "universal_anisotropy_index": 0.61, "bulk_over_shear_modulus": 2.95, "young_moduli_along_x_y_z_GPa": [122, 177, 131], "linear_compressibilities_along_x_y_z_per_TPa": [3.56, 1.92, 2.34], "longitudinal_sound_speed_km_per_s": 4.96, "transverse_sound_speed_km_per_s": 2.4, "mean_sound_speed_km_per_s": 2.69, "debye_temperature_K": 340, "minimum_lattice_thermal_conductivity_W_per_m_K": 0.98}, "structure": {"cell": {"a": 11.018, "b": 6.231, "c": 5.289, "beta": 110.29}, "sites": [["Ca", "4i", 0.2812, 0, 0.8451], ["Pt", "2a", 0, 0, 0], ["Pt", "4h", 0, 0.2537, 0.5], ["O", "4i", 0.097, 0, 0.4056], ["O", "4i", 0.3989, 0, 0.5644], ["O", "8j", 0.1083, 0.223, 0.8951]], "relaxed_in": "r²SCAN", "starting_structure": "a calculated one from the Alexandria database"}, "ground_state": {"method": "r²SCAN", "program": "dft", "energy_above_hull_meV_per_atom": 19, "magnetic_order": "none"}, "notes_on_the_results": {"notes": ["The remaining notes are on the crystal's structure and ground state.", "The crystal lies 19 meV per atom above another structure of this formula, a measured one (COD 1541069) in space group R-3m."]}, "run_times": {"this_property": ["r²SCAN relaxation in a fixed cell for the elastic constants, 9 runs (13 atoms, 120 k-points): from 7 s to 17 s (both of those: 5 steps) on 16 vCPUs (AMD EPYC), summing to 1.7 min."]}}